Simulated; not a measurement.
{"formula": "Ta(NH3)3F5", "space_group": "P2_1/c", "property": "relaxed structure and formation energy", "method": {"name": "r²SCAN+rVV10", "program": "dft", "known_error": "On molecular and organic crystals with hydrogen in our tests, none with a Hubbard U, it put 14 formation energies 0.1 eV per atom below their measured enthalpies, and made volumes 5% too small, on average."}, "notes": ["The values with spin–orbit coupling rest on a further run, with no atom moved. All the others leave it out.", "The hull is built from a list of measured and predicted phases of these elements, in the same method. Most of those were relaxed by a learned potential and then loosely by DFT, which in a few left the potential's cell as it was.", "In our tests the cohesive energies of 22 transition metals missed by 0.4 eV per atom on average, and a compound carries its elements' errors in proportion.", "The formation energy leaves out zero-point energy, which matters with so much hydrogen, and in our tests those of compounds rich in N–H bonds lay 0.06 to 0.19 eV per atom below their measured enthalpies.", "The cohesive energy is relative to free atoms, and not to free molecules.", "A label such as N1 counts that element's sites, in the structure's order.", "The formation energy is relative to bcc Ta, N₂ molecules, H₂ molecules and F₂ molecules.", "Our list of phases has no other structure of this formula, so none was compared.", "In a crystal of molecules, the gap in r²SCAN+rVV10 was typically 35 to 45% narrower than by G₀W₀ in our tests."], "values": {"formation_energy_eV_per_atom": -1.522, "energy_above_hull_meV_per_atom": 0, "cohesive_energy_eV_per_atom": 4.2, "band_gap_eV": 5.38, "gap_is_direct": false, "least_direct_gap_eV": 5.42, "density_g_per_cm3": 3.72, "volume_Å3_per_atom": 8.11, "magnetic_order": "none", "formation_energy_with_spin_orbit_eV_per_atom": -1.521, "band_gap_with_spin_orbit_eV": 5.36, "least_direct_gap_with_spin_orbit_eV": 5.4, "dimensions_of_bonding": 0, "is_polar": false, "nearest_neighbours_Å": {"N–H": 1.02, "H–F": 1.86, "Ta–F": 1.94}, "neighbours": {"Ta": "5 F at 1.94 to 2.04 Å and 3 N (1 at 2.27, 1 at 2.28 and 1 at 2.29 Å)", "N1, N2 and N3": "3 H at 1.02 Å and 1 Ta at 2.27 to 2.29 Å", "H1, H4, H5, H6 and H7": "1 N at 1.02 Å, facing 1 F at 2.02 to 2.17 Å (N–H···F 146 to 175°)", "H2, H3, H8 and H9": "1 N at 1.02 Å, facing 1 F at 1.86 to 1.98 Å (N–H···F 152 to 175°)", "F1, F2, F3 and F4": "1 H at 1.86 to 1.98 Å (bonded to another atom) and 1 Ta at 1.95 to 2.04 Å", "F5": "1 Ta at 1.94 Å"}, "lowest_mixture_of_other_formulas": [{"formula": "NH4F", "space_group": "R3c", "share_of_atoms": 0.75, "formation_energy_eV_per_atom": -0.956, "structure_is_from": "the Materials Project"}, {"formula": "TaF5", "space_group": "C2/m", "share_of_atoms": 0.183, "formation_energy_eV_per_atom": -3.488, "structure_is_from": "the Materials Project"}, {"formula": "Ta3N5", "space_group": "Cmcm", "share_of_atoms": 0.067, "formation_energy_eV_per_atom": -1.315, "structure_is_from": "the Materials Project"}], "energy_above_that_mixture_meV_per_atom": -77}, "structure": {"cell": {"a": 5.058, "b": 11.504, "c": 10.073, "beta": 94.99}, "sites": [["Ta", "4e", 0.0386, 0.137, 0.2275], ["N", "4e", 0.1681, 0.6515, 0.4826], ["N", "4e", 0.2128, 0.2021, 0.639], ["N", "4e", 0.2984, 0.0026, 0.3444], ["H", "4e", 0.0598, 0.609, 0.5483], ["H", "4e", 0.1629, 0.1294, 0.6889], ["H", "4e", 0.18, 0.1907, 0.5388], ["H", "4e", 0.2045, 0.7327, 0.52], ["H", "4e", 0.2369, 0.5152, 0.9359], ["H", "4e", 0.2987, 0.5735, 0.7931], ["H", "4e", 0.3463, 0.6102, 0.4827], ["H", "4e", 0.4115, 0.2142, 0.6603], ["H", "4e", 0.4881, 0.0337, 0.3554], ["F", "4e", 0.1356, 0.0113, 0.8202], ["F", "4e", 0.1501, 0.5972, 0.108], ["F", "4e", 0.2403, 0.7547, 0.2636], ["F", "4e", 0.2547, 0.2219, 0.3644], ["F", "4e", 0.3132, 0.0848, 0.1182]], "relaxed_in": "r²SCAN+rVV10", "before_relaxation": {"source": "a calculated one from the Materials Project", "space_group": "P2_1/c", "cell": {"a": 5.471, "b": 12.163, "c": 10.493, "beta": 94.3}, "sites": [["Ta", "4e", 0.0362, 0.1344, 0.2353], ["N", "4e", 0.1525, 0.6498, 0.4687], ["N", "4e", 0.2044, 0.2101, 0.6518], ["N", "4e", 0.2835, 0.0036, 0.3421], ["H", "4e", 0.0527, 0.6101, 0.5332], ["H", "4e", 0.1561, 0.1407, 0.6998], ["H", "4e", 0.1764, 0.1981, 0.5551], ["H", "4e", 0.1876, 0.7275, 0.503], ["H", "4e", 0.2326, 0.5117, 0.9321], ["H", "4e", 0.2781, 0.5689, 0.7923], ["H", "4e", 0.3173, 0.6097, 0.4678], ["H", "4e", 0.3882, 0.2214, 0.6723], ["H", "4e", 0.46, 0.0326, 0.3476], ["F", "4e", 0.121, 0.0077, 0.8144], ["F", "4e", 0.1382, 0.5942, 0.1077], ["F", "4e", 0.2244, 0.7475, 0.2582], ["F", "4e", 0.2418, 0.2118, 0.3687], ["F", "4e", 0.2952, 0.0878, 0.1264]]}}, "notes_on_the_results": {"notes": ["DFT reaches this structure both by itself and after a learned potential has taken the relaxation's first steps. No distortion of lower symmetry was looked for, except any that an order of spins or orbitals brings, so the crystal may be unstable against one.", "The strongest bonds, judged by their lengths, form separate TaN₃H₉F₅ groups, and the shortest contact between those is H–F at 1.86 Å. Between atoms other than H it is N–F at 2.80 Å.", "The NH₄F in the mixture lies 5 meV per atom below a measured form, which is in space group P6_3mc (COD 2107259).", "The relaxed crystal is itself among the listed phases, one from the Materials Project, and the Materials Project or the COD lists a sample in its space group.", "No moments survive from a start with parallel spins.", "The band gap is indirect, from Γ to the zone-boundary point k = (0.5, 0, 0). The least direct gap lies at Γ. Here k is in the reciprocal axes of the conventional cell."]}, "run_times": {"relaxation_and_ground_state": ["The learned potential PET-MAD, first guess at the structure, which DFT may not use (72 atoms): 25 s on 4 vCPUs (AMD EPYC).", "r²SCAN+rVV10 single point, 3 runs (72 atoms): from 22 s (12 k-points) to 42 s (20 k-points, spin-polarised) on 16 vCPUs (AMD EPYC), summing to 97 s.", "r²SCAN+rVV10 relaxation, 4 runs (72 atoms): from 90 s (12 k-points, 5 steps) to 2.9 min (12 k-points, 9 steps) on 16 vCPUs (AMD EPYC), summing to 9.1 min.", "r²SCAN+rVV10 single point with band energies, 2 runs (72 atoms, 20 k-points): 39 s (bands at 21 k-points) and 58 s (bands at 56 k-points) on 16 vCPUs (AMD EPYC).", "r²SCAN+rVV10+SOC single point with band energies (72 atoms, 12 k-points, bands at 13 k-points): 6.9 min on 16 vCPUs (AMD EPYC).", "Together these used 5.1 vCPU-hours."]}}